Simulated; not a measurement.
{"formula": "AgZnScCl6", "space_group": "P-31c", "property": "refractive index and optical absorption", "method": {"name": "r²SCAN by independent particles, moved to HSE06's gap, without excitons, local fields, phonons or spin–orbit coupling", "program": "dft", "known_error": "In our tests on 54 crystals with direct gaps over 1.2 eV, it missed the refractive index measured below the gap by 3% on average, while Abbe numbers were about a quarter too high, and absorption near the edge was often only half the measured."}, "notes": ["The onsets rest on HSE06's gap, which is too narrow in such halides, and leave out excitons, which lower a real edge and so take back part of that error. In our tests on five, that gap lay from 1.5 eV under the measured edge of absorption to 0.3 above it.", "The remaining notes are on the crystal's structure and ground state.", "r²SCAN puts Cu's and Ag's filled d levels too high, so such a compound's gap is typically 1 to 2 eV too narrow, and can close."], "values": {"refractive_index_at_long_wavelengths": 1.89, "electronic_permittivity": 3.57, "refractive_index_at_589_nm": 1.93, "refractive_index_at_589_nm_by_polarisation": {"across c": 1.94, "along c": 1.92}, "birefringence_at_long_wavelengths": 0.016, "birefringence_at_589_nm": 0.017, "abbe_number": 29, "onset_of_direct_absorption_at_1_per_μm_eV": 4.5, "onset_above_band_gap_eV": 0.07, "onset_of_direct_absorption_at_10_per_μm_eV": 4.74, "direct_absorption_at_589_nm_per_μm": 0, "efficiency_of_an_ideal_solar_cell_0.5_μm_thick_by_direct_absorption_percent": 0.0}, "structure": {"cell": {"a": 6.338, "c": 11.999}, "sites": [["Ag", "2b", 0, 0, 0], ["Zn", "2c", "1/3", "2/3", 0.25], ["Sc", "2d", "2/3", "1/3", 0.25], ["Cl", "12i", 0.0038, 0.3586, 0.1329]], "relaxed_in": "r²SCAN", "starting_structure": "a calculated one from the Alexandria database"}, "ground_state": {"method": "r²SCAN", "program": "dft", "energy_above_hull_meV_per_atom": 23, "magnetic_order": "none"}, "notes_on_the_results": {"notes": ["Every transition is moved up by 1.25 eV, which makes the least direct gap 4.45 eV, as in HSE06. That is also its band gap, to within 0.02 eV.", "The transition across r²SCAN's least direct gap, at Γ, is weak: its Kane energy 2|p|²/m is 0.10 eV, as a mean over polarisations (0.15 across c and 0.00 along c). That is summed over the 2 transitions within about 0.03 eV of the lowest. The first transition at that point whose mean Kane energy is 1 eV or more lies 1.25 eV higher.", "The polarisations' onsets lie close together: their spread, from where one reaches 1 per μm to where all do, is 0.01 eV.", "Up to 11 eV, the mean ε₂, smoothed by 0.1 eV, has 5 peaks, of which the lowest in energy and the most prominent are 1.9 at 4.9 eV, 3.3 at 6.4 eV, 3.0 at 7.3 eV and 3.8 at 8.9 eV."]}, "run_times": {"this_property": ["HSE06 single point with band energies (18 atoms, 18 k-points, bands at 4 k-points): 45 s on 16 vCPUs (Intel Xeon).", "r²SCAN single point with independent-particle optics (18 atoms, 48 k-points, 172 bands, k·p interpolation between the k-points): 1.8 min on 4 vCPUs (Intel Xeon).", "r²SCAN single point with independent-particle optics (18 atoms, 48 k-points, 1 k-point for the optics, 45 empty bands): 35 s on 4 vCPUs (Intel Xeon).", "Together these used 22 vCPU-minutes."]}}